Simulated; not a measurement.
{"formula": "BaCaCo2F8", "space_group": "P-1", "property": "magnetic ordering temperature, exchange couplings and magnons", "method": {"name": "r²SCAN+U (U = 2.3 eV on Co) fit to collinear orders' energies, with a classical Monte Carlo", "program": "The DFT code and UppASD 6.0.2", "known_error": "On oxides and fluorides with a U it was mostly too low, and came within a quarter of the measured ordering temperature for 7 of 9 in our first test but only 1 of 11 in a second, where it gave 0.1 to 2 times the measured one, and it was far too high for a ferromagnetic iodide."}, "notes": ["The couplings are from the energies of collinear orders, with the relaxed crystal held. 16 runs were made, in cells of up to 24 atoms. The k-meshes have 32 to 60 points.", "The magnons are from linear spin-wave theory without anisotropy.", "The Curie–Weiss temperature is much rougher than an ordering temperature, and can have the wrong sign where couplings compete.", "A coupling's neighbours are the number of such pairs that an atom of its first site has, on average.", "With the same couplings, quantum spins S would have mean-field and Curie–Weiss temperatures (S + 1)/S times as large as these classical ones.", "With a U the couplings and magnons may still be too strong. Classical spins order too low, which can hide that in the temperature.", "The remaining notes are on the crystal's structure and ground state.", "In our tests on five chlorides and bromides, the gap in r²SCAN with a U was up to 1.5 eV too narrow. We have tested no fluoride, whose gap may be several eV too narrow.", "r²SCAN+U can choose the wrong magnetic order, or give one to a crystal that really has none."], "caution": "Some of these results are doubtful; see the notes after them.", "structure": {"cell": {"a": 4.018, "b": 5.278, "c": 8.448, "alpha": 84.27, "beta": 89.78, "gamma": 82.49}, "sites": [["Ba", "1a", 0, 0, 0], ["Ca", "1b", 0, 0, 0.5], ["Co", "2i", 0.4321, 0.4559, 0.6911], ["F", "2i", 0.0641, 0.701, 0.3106], ["F", "2i", 0.121, 0.7631, 0.7399], ["F", "2i", 0.4461, 0.2611, 0.4898], ["F", "2i", 0.447, 0.2822, 0.9082]], "relaxed_in": "r²SCAN+U (U = 2.3 eV on Co)", "starting_structure": "a calculated one from the Alexandria database"}, "values": {"neel_temperature_K": 5.7, "mean_field_temperature_K": 22, "curie_weiss_temperature_K": -23, "model_keeps_the_order": true, "magnon_bandwidth_meV": 3.9, "fastest_magnon_speed_km_per_s": 2.2, "slowest_magnon_speed_km_per_s": 0.31, "mean_spins_with_what_they_induce_μB": {"Co": 3.0}, "chief_couplings": [{"pair": "Co–Co", "distance_Å": 3.27, "neighbours": 1, "spins": "opposed", "J_meV": -0.4}, {"pair": "Co–Co", "distance_Å": 4.02, "neighbours": 2, "spins": "opposed", "J_meV": -2.65}, {"pair": "Co–Co", "distance_Å": 4.7, "neighbours": 1, "spins": "parallel", "J_meV": -0.17}, {"pair": "Co–Co", "distance_Å": 5.28, "neighbours": 2, "spins": "opposed", "J_meV": -0.05}, {"pair": "Co–Co", "distance_Å": 5.32, "neighbours": 1, "spins": "opposed", "J_meV": -0.03}, {"pair": "Co–Co", "distance_Å": 6.2, "neighbours": 2, "spins": "parallel", "J_meV": -0.01}]}, "ground_state": {"method": "r²SCAN+U", "program": "dft", "energy_above_hull_meV_per_atom": 82, "magnetic_order": "antiferromagnetic"}, "notes_on_the_results": {"notes": ["They are fitted to E = −Σ J e·e over pairs of unit vectors, so a positive J favours parallel spins. There are 7 couplings, out to 6.2 Å, which take in those of longer bonds. Of the couplings, 1 is too small to tell from none, and taken as none. The fit has no separate term for one bond within that reach, at 5.62 Å, so its coupling is either missing or taken in by others. The fit misses the energies by 0.01 meV per spin, where those energies span 5.8 meV per spin.", "All of one atom's couplings add up to: Co +5.63 meV. In such a sum each counts as positive where it favours this order. In the model, parallel spins lie 5.8 meV per spin above this order, with the structure held.", "In the model this order is stable against every small turn, so no spiral, canting or other order lies lower.", "In one direction its order has next to no stiffness, since its layers or chains are hardly coupled or since couplings cancel, and a lone layer or chain of such spins never quite orders. So the Monte Carlo's figure is only an estimate: the temperature at which the order spreads across the finite sample that was simulated, or across one of its layers. Whether and where the real crystal orders would depend on its anisotropy and on quantum fluctuations, which are left out."]}, "run_times": {"this_property": ["r²SCAN+U single point, 14 runs (24 atoms, spin-polarised): from 14 s (36 k-points) to 22 s (32 k-points) on 16 vCPUs (AMD EPYC), summing to 4.0 min.", "r²SCAN+U single point, 2 runs (12 atoms, 60 k-points, spin-polarised): 21 to 32 s each on 4 vCPUs (AMD EPYC).", "UppASD, classical Heisenberg Monte Carlo temperature scan with the model's ground state and spin waves (4 spins and 18 couplings per cell, supercells of some thousands of spins): 32 s on 16 vCPUs (AMD EPYC).", "Together these used 76 vCPU-minutes."]}}